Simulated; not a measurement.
{"formula": "Cs3RbMg2Br8", "space_group": "P-3m1", "property": "refractive index and optical absorption", "method": {"name": "r²SCAN+rVV10 by independent particles, moved to HSE06's gap, without excitons, local fields, phonons or spin–orbit coupling", "program": "dft", "known_error": "In our tests on 54 crystals with direct gaps over 1.2 eV, it missed the refractive index measured below the gap by 3% on average, while Abbe numbers were about a quarter too high, and absorption near the edge was often only half the measured."}, "notes": ["The onsets rest on HSE06's gap, which is too narrow in such halides, and leave out excitons, which lower a real edge and so take back part of that error. In our tests on five, that gap lay from 1.5 eV under the measured edge of absorption to 0.3 above it.", "The remaining notes are on the crystal's structure and ground state.", "The gap of a halide in r²SCAN+rVV10 is typically 25 to 35% too narrow, by our tests."], "caution": "Some of these results are doubtful; see the notes after them.", "structure": {"cell": {"a": 7.968, "c": 10.24}, "sites": [["Cs", "1a", 0, 0, 0], ["Cs", "2d", "1/3", "2/3", 0.3864], ["Rb", "1b", 0, 0, 0.5], ["Mg", "2d", "1/3", "2/3", 0.8149], ["Br", "2d", "1/3", "2/3", 0.0521], ["Br", "6i", 0.1713, 0.8287, 0.7083]], "relaxed_in": "r²SCAN+rVV10", "starting_structure": "a calculated one from the Alexandria database"}, "values": {"refractive_index_at_long_wavelengths": 1.64, "electronic_permittivity": 2.68, "refractive_index_at_589_nm": 1.66, "refractive_index_at_589_nm_by_polarisation": {"across c": 1.65, "along c": 1.68}, "birefringence_at_long_wavelengths": 0.03, "birefringence_at_589_nm": 0.032, "abbe_number": 38, "onset_of_direct_absorption_at_1_per_μm_eV": 5.42, "onset_above_band_gap_eV": 0.07, "onset_of_direct_absorption_at_10_per_μm_eV": 6.56, "direct_absorption_at_589_nm_per_μm": 0, "efficiency_of_an_ideal_solar_cell_0.5_μm_thick_by_direct_absorption_percent": 0.0}, "ground_state": {"method": "r²SCAN+rVV10", "program": "dft", "energy_above_hull_meV_per_atom": 80, "magnetic_order": "none"}, "notes_on_the_results": {"notes": ["Every transition is moved up by 0.59 eV, which makes the least direct gap 5.36 eV, as in HSE06. That is also its band gap.", "The transition across r²SCAN+rVV10's least direct gap, at Γ, is allowed: its Kane energy 2|p|²/m is 2.25 eV, as a mean over polarisations (3.4 across c and 0.00 along c). That is summed over the 2 transitions within about 0.03 eV of the lowest.", "Some polarisation reaches 1 per μm at 5.39 eV, and at 5.88 eV all of them do, a spread of 0.49 eV. By axis, it is first reached at 5.39 eV across c and 5.88 eV along c.", "Up to 12 eV, the mean ε₂, smoothed by 0.1 eV, has peaks of 4.2 at 8.0 eV and 3.4 at 10.0 eV.", "Spin–orbit coupling, which is left out, narrows the least direct gap by 0.17 eV, and may move the onsets by as much."]}, "run_times": {"this_property": ["HSE06 single point with band energies (14 atoms, 18 k-points, bands at 2 k-points): 38 s on 16 vCPUs (Intel Xeon).", "r²SCAN+rVV10 single point with independent-particle optics (14 atoms, 36 k-points, 150 bands, k·p interpolation between the k-points): 88 s on 4 vCPUs (Intel Xeon).", "r²SCAN+rVV10 single point with independent-particle optics (14 atoms, 36 k-points, 1 k-point for the optics, 50 empty bands): 61 s on 4 vCPUs (Intel Xeon).", "Together these used 20 vCPU-minutes."]}}